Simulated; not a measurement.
{"material": "amorphous Zn₀.₉Ga₀.₁O₀.₇₆N₀.₁₉ on GaN", "family": "amorphous insulators on GaN and silicon carbide", "design": {"channel": "GaN", "host": "Zn", "guest": "Ga", "share": 0.1, "nitrogen": 0.2}, "what": "one periodic stack of amorphous Zn₀.₉Ga₀.₁O₀.₇₆N₀.₁₉ and GaN(0001), with two interfaces", "formula": "Ga128Zn70H18N136O67", "method": "Quenched from the melt with the learned potential PET-MAD, and partly relaxed in r²SCAN with the channel's inner planes held. The barriers use this stack's line-up, HSE06 edges for the channel, and dielectric-dependent PBE0 edges for the vibrating glass. The channel is two mirrored halves, whose backs are capped with hydrogen and face each other across a gap.", "check_against_measurements": {"summary": "Barriers for holes were compared with 18 photoemission values from three groups, mostly of simple oxides on GaN. A change of insulator within one group's values was 0.63 eV off, against 1.03 eV for predicting no change, but among the metal oxides alone it was hardly better than predicting no change. Barriers for electrons failed the same check (1.6 eV off, no better than no change), and oxynitrides, the interface's own dipole and the other properties are unchecked.", "properties": {"barrier for holes": {"bar": "missed, with an error in a change of 0.63 eV, where 0.5 was allowed and predicting no change gives 1.03", "least_change_taken_as_resolved": "0.65 eV"}}, "failed": {"barrier for electrons": "an error in a change of 1.63 eV, against a bar of 0.50 and 1.60 for predicting no change"}}, "known_limit": "Against 12 measured cases on GaN and SiC, ten of this method's conduction edges were within about 0.8 eV, as often high as low. MgO's was about 3 eV too low, and that of an oxide of Al and Ti 1.5 eV too high. So a change in the barrier for electrons between insulators was no better than predicting none.", "caveats": ["By our own rule, a cell is partly crystallised if its cations' strongest Bragg peak is over half a perfect crystal's. Glassy ones have 0.15 to 0.4 of it, and some lie between.", "The hybrid's gaps of these glasses can miss those of real films by about 2 eV either way. Silica's is 9.9 eV against a measured 8.9 (Afanas'ev and Stesmans, 2000), and MgO's barriers on GaN are 2.3 eV for holes and 0.1 for electrons, against a measured 1.2 and 2.8 (Supardan and colleagues, 2019)."], "against_photoemission": "This very pair wasn't compared. In the check's ZnO on GaN, the barrier for holes is 0.71 eV below one group's measured value. Nitrogen moves the valence edge, and this design may miss by another amount.", "quench_ps": 14.4, "partly_crystallised": false, "strongest_bragg_peak_of_the_cations": 0.296, "barriers_ev": {"electrons": -1.273, "holes": 0.363}, "r2scan_gap_at_one_k_point_ev": 0.691, "largest_force_left_ev_angstrom": 0.081, "structure_from_learned_potential": {"lattice_angstrom": [[9.567, 5.524, 0.0], [-9.567, 5.524, 0.0], [0.0, 0.0, 52.119]], "sites_fractional": [["Ga", 0.0046, 0.4999, 0.5373], ["Ga", 0.168, 0.8321, 0.5387], ["Ga", 0.0015, 0.0044, 0.5398], ["Ga", 0.1693, 0.3363, 0.5377], ["Ga", 0.3325, 0.6653, 0.5377], ["Ga", 0.3337, 0.1668, 0.5377], ["Ga", 0.5015, 0.5008, 0.538], ["Ga", 0.6696, 0.8352, 0.5411], ["Ga", 0.4986, 0.0004, 0.5378], ["Ga", 0.6655, 0.3321, 0.5405], ["Ga", 0.8356, 0.6698, 0.537], ["Ga", 0.8331, 0.1643, 0.5392], ["N", 0.1679, 0.6662, 0.5254], ["N", 0.3333, 0.0003, 0.5257], ["N", 0.1682, 0.1689, 0.526], ["N", 0.336, 0.5014, 0.5257], ["N", 0.5017, 0.8336, 0.5269], ["N", 0.502, 0.3341, 0.5264], ["N", 0.6675, 0.6685, 0.5265], ["N", 0.8329, 0.9978, 0.5262], ["N", 0.6659, 0.1676, 0.5264], ["N", 0.8342, 0.4994, 0.5268], ["N", 0.0019, 0.8363, 0.526], ["N", 0.0008, 0.3324, 0.5258], ["Ga", 0.1669, 0.6669, 0.4882], ["Ga", 0.3333, 0.9999, 0.4884], ["Ga", 0.1663, 0.1664, 0.4886], ["Ga", 0.3336, 0.5001, 0.4883], ["Ga", 0.5011, 0.8336, 0.489], ["Ga", 0.5007, 0.3334, 0.4888], ["Ga", 0.6667, 0.6677, 0.4888], ["Ga", 0.8332, 0.9993, 0.489], ["Ga", 0.6669, 0.1672, 0.4889], ["Ga", 0.8329, 0.4993, 0.4888], ["Ga", 0.0007, 0.8345, 0.4887], ["Ga", 0.9997, 0.3326, 0.4885], ["N", 0.0, 0.5, 0.4762], ["N", 0.1667, 0.8333, 0.4762], ["N", 0.0, 0.0, 0.4762], ["N", 0.1667, 0.3333, 0.4762], ["N", 0.3333, 0.6667, 0.4762], ["N", 0.3333, 0.1667, 0.4762], ["N", 0.5, 0.5, 0.4762], ["N", 0.6667, 0.8333, 0.4762], ["N", 0.5, 0.0, 0.4762], ["N", 0.6667, 0.3333, 0.4762], ["N", 0.8333, 0.6667, 0.4762], ["N", 0.8333, 0.1667, 0.4762], ["Ga", 0.0, 0.5, 0.4387], ["Ga", 0.1667, 0.8333, 0.4387], ["Ga", 0.0, 0.0, 0.4387], ["Ga", 0.1667, 0.3333, 0.4387], ["Ga", 0.3333, 0.6667, 0.4387], ["Ga", 0.3333, 0.1667, 0.4387], ["Ga", 0.5, 0.5, 0.4387], ["Ga", 0.6667, 0.8333, 0.4387], ["Ga", 0.5, 0.0, 0.4387], ["Ga", 0.6667, 0.3333, 0.4387], ["Ga", 0.8333, 0.6667, 0.4387], ["Ga", 0.8333, 0.1667, 0.4387], ["N", 0.1667, 0.6667, 0.4264], ["N", 0.3333, 1.0, 0.4264], ["N", 0.1667, 0.1667, 0.4264], ["N", 0.3333, 0.5, 0.4264], ["N", 0.5, 0.8333, 0.4264], ["N", 0.5, 0.3333, 0.4264], ["N", 0.6667, 0.6667, 0.4264], ["N", 0.8333, 1.0, 0.4264], ["N", 0.6667, 0.1667, 0.4264], ["N", 0.8333, 0.5, 0.4264], ["N", 0.0, 0.8333, 0.4264], ["N", 1.0, 0.3333, 0.4264], ["Ga", 0.1667, 0.6667, 0.3888], ["Ga", 0.3333, 1.0, 0.3888], ["Ga", 0.1667, 0.1667, 0.3888], ["Ga", 0.3333, 0.5, 0.3888], ["Ga", 0.5, 0.8333, 0.3888], ["Ga", 0.5, 0.3333, 0.3888], ["Ga", 0.6667, 0.6667, 0.3888], ["Ga", 0.8333, 1.0, 0.3888], ["Ga", 0.6667, 0.1667, 0.3888], ["Ga", 0.8333, 0.5, 0.3888], ["Ga", 0.0, 0.8333, 0.3888], ["Ga", 1.0, 0.3333, 0.3888], ["N", 0.0, 0.5, 0.3766], ["N", 0.1667, 0.8333, 0.3766], ["N", 0.0, 0.0, 0.3766], ["N", 0.1667, 0.3333, 0.3766], ["N", 0.3333, 0.6667, 0.3766], ["N", 0.3333, 0.1667, 0.3766], ["N", 0.5, 0.5, 0.3766], ["N", 0.6667, 0.8333, 0.3766], ["N", 0.5, 0.0, 0.3766], ["N", 0.6667, 0.3333, 0.3766], ["N", 0.8333, 0.6667, 0.3766], ["N", 0.8333, 0.1667, 0.3766], ["Ga", 0.0, 0.5, 0.339], ["Ga", 0.1667, 0.8333, 0.339], ["Ga", 0.0, 0.0, 0.339], ["Ga", 0.1667, 0.3333, 0.339], ["Ga", 0.3333, 0.6667, 0.339], ["Ga", 0.3333, 0.1667, 0.339], ["Ga", 0.5, 0.5, 0.339], ["Ga", 0.6667, 0.8333, 0.339], ["Ga", 0.5, 0.0, 0.339], ["Ga", 0.6667, 0.3333, 0.339], ["Ga", 0.8333, 0.6667, 0.339], ["Ga", 0.8333, 0.1667, 0.339], ["N", 0.1667, 0.6667, 0.3267], ["N", 0.3333, 1.0, 0.3267], ["N", 0.1667, 0.1667, 0.3267], ["N", 0.3333, 0.5, 0.3267], ["N", 0.5, 0.8333, 0.3267], ["N", 0.5, 0.3333, 0.3267], ["N", 0.6667, 0.6667, 0.3267], ["N", 0.8333, 1.0, 0.3267], ["N", 0.6667, 0.1667, 0.3267], ["N", 0.8333, 0.5, 0.3267], ["N", 0.0, 0.8333, 0.3267], ["N", 1.0, 0.3333, 0.3267], ["H", 0.3333, 1.0, 0.3072], ["H", 0.1667, 0.1667, 0.3072], ["H", 0.3333, 0.5, 0.3072], ["H", 0.5, 0.8333, 0.3072], ["H", 0.6667, 0.6667, 0.3072], ["H", 0.6667, 0.1667, 0.3072], ["H", 0.8333, 0.5, 0.3072], ["H", 0.0, 0.8333, 0.3072], ["H", 1.0, 0.3333, 0.3072], ["Ga", 0.0034, 0.5029, 0.998], ["Ga", 0.1639, 0.8298, 0.0007], ["Ga", 0.004, 0.0078, 0.9999], ["Ga", 0.1677, 0.3353, 0.0005], ["Ga", 0.3357, 0.6703, 0.999], ["Ga", 0.3331, 0.1686, 0.0029], ["Ga", 0.5013, 0.5032, 0.0005], ["Ga", 0.6709, 0.8391, 0.0011], ["Ga", 0.4963, 0.9998, 0.0014], ["Ga", 0.6628, 0.3325, 0.9974], ["Ga", 0.8344, 0.6728, 0.997], ["Ga", 0.8317, 0.1707, 0.0015], ["N", 0.1672, 0.6647, 0.0121], ["N", 0.3298, 0.9982, 0.0132], ["N", 0.1683, 0.1714, 0.0137], ["N", 0.3345, 0.5037, 0.0121], ["N", 0.501, 0.8353, 0.0124], ["N", 0.503, 0.3367, 0.0125], ["N", 0.6692, 0.6702, 0.012], ["N", 0.8357, 0.006, 0.013], ["N", 0.6634, 0.169, 0.0123], ["N", 0.8335, 0.5015, 0.0099], ["N", 0.999, 0.8357, 0.012], ["N", 0.0003, 0.3373, 0.0119], ["Ga", 0.1666, 0.6658, 0.0496], ["Ga", 0.3326, 0.9992, 0.0503], ["Ga", 0.1662, 0.167, 0.0504], ["Ga", 0.3336, 0.5007, 0.0496], ["Ga", 0.4999, 0.833, 0.0498], ["Ga", 0.5016, 0.3344, 0.0499], ["Ga", 0.6679, 0.667, 0.0495], ["Ga", 0.8341, 0.0007, 0.0501], ["Ga", 0.6662, 0.1677, 0.0498], ["Ga", 0.8334, 0.5004, 0.0484], ["Ga", 0.9992, 0.8332, 0.0493], ["Ga", 0.0005, 0.3346, 0.0496], ["N", 0.0, 0.5, 0.0621], ["N", 0.1667, 0.8333, 0.0621], ["N", 0.0, 0.0, 0.0621], ["N", 0.1667, 0.3333, 0.0621], ["N", 0.3333, 0.6667, 0.0621], ["N", 0.3333, 0.1667, 0.0621], ["N", 0.5, 0.5, 0.0621], ["N", 0.6667, 0.8333, 0.0621], ["N", 0.5, 0.0, 0.0621], ["N", 0.6667, 0.3333, 0.0621], ["N", 0.8333, 0.6667, 0.0621], ["N", 0.8333, 0.1667, 0.0621], ["Ga", 0.0, 0.5, 0.0997], ["Ga", 0.1667, 0.8333, 0.0997], ["Ga", 0.0, 0.0, 0.0997], ["Ga", 0.1667, 0.3333, 0.0997], ["Ga", 0.3333, 0.6667, 0.0997], ["Ga", 0.3333, 0.1667, 0.0997], ["Ga", 0.5, 0.5, 0.0997], ["Ga", 0.6667, 0.8333, 0.0997], ["Ga", 0.5, 0.0, 0.0997], ["Ga", 0.6667, 0.3333, 0.0997], ["Ga", 0.8333, 0.6667, 0.0997], ["Ga", 0.8333, 0.1667, 0.0997], ["N", 0.1667, 0.6667, 0.1119], ["N", 0.3333, 1.0, 0.1119], ["N", 0.1667, 0.1667, 0.1119], ["N", 0.3333, 0.5, 0.1119], ["N", 0.5, 0.8333, 0.1119], ["N", 0.5, 0.3333, 0.1119], ["N", 0.6667, 0.6667, 0.1119], ["N", 0.8333, 1.0, 0.1119], ["N", 0.6667, 0.1667, 0.1119], ["N", 0.8333, 0.5, 0.1119], ["N", 0.0, 0.8333, 0.1119], ["N", 1.0, 0.3333, 0.1119], ["Ga", 0.1667, 0.6667, 0.1495], ["Ga", 0.3333, 1.0, 0.1495], ["Ga", 0.1667, 0.1667, 0.1495], ["Ga", 0.3333, 0.5, 0.1495], ["Ga", 0.5, 0.8333, 0.1495], ["Ga", 0.5, 0.3333, 0.1495], ["Ga", 0.6667, 0.6667, 0.1495], ["Ga", 0.8333, 1.0, 0.1495], ["Ga", 0.6667, 0.1667, 0.1495], ["Ga", 0.8333, 0.5, 0.1495], ["Ga", 0.0, 0.8333, 0.1495], ["Ga", 1.0, 0.3333, 0.1495], ["N", 0.0, 0.5, 0.1618], ["N", 0.1667, 0.8333, 0.1618], ["N", 0.0, 0.0, 0.1618], ["N", 0.1667, 0.3333, 0.1618], ["N", 0.3333, 0.6667, 0.1618], ["N", 0.3333, 0.1667, 0.1618], ["N", 0.5, 0.5, 0.1618], ["N", 0.6667, 0.8333, 0.1618], ["N", 0.5, 0.0, 0.1618], ["N", 0.6667, 0.3333, 0.1618], ["N", 0.8333, 0.6667, 0.1618], ["N", 0.8333, 0.1667, 0.1618], ["Ga", 0.0, 0.5, 0.1993], ["Ga", 0.1667, 0.8333, 0.1993], ["Ga", 0.0, 0.0, 0.1993], ["Ga", 0.1667, 0.3333, 0.1993], ["Ga", 0.3333, 0.6667, 0.1993], ["Ga", 0.3333, 0.1667, 0.1993], ["Ga", 0.5, 0.5, 0.1993], ["Ga", 0.6667, 0.8333, 0.1993], ["Ga", 0.5, 0.0, 0.1993], ["Ga", 0.6667, 0.3333, 0.1993], ["Ga", 0.8333, 0.6667, 0.1993], ["Ga", 0.8333, 0.1667, 0.1993], ["N", 0.1667, 0.6667, 0.2116], ["N", 0.3333, 1.0, 0.2116], ["N", 0.1667, 0.1667, 0.2116], ["N", 0.3333, 0.5, 0.2116], ["N", 0.5, 0.8333, 0.2116], ["N", 0.5, 0.3333, 0.2116], ["N", 0.6667, 0.6667, 0.2116], ["N", 0.8333, 1.0, 0.2116], ["N", 0.6667, 0.1667, 0.2116], ["N", 0.8333, 0.5, 0.2116], ["N", 0.0, 0.8333, 0.2116], ["N", 1.0, 0.3333, 0.2116], ["H", 0.3333, 1.0, 0.2312], ["H", 0.1667, 0.1667, 0.2312], ["H", 0.3333, 0.5, 0.2312], ["H", 0.5, 0.8333, 0.2312], ["H", 0.6667, 0.6667, 0.2312], ["H", 0.6667, 0.1667, 0.2312], ["H", 0.8333, 0.5, 0.2312], ["H", 0.0, 0.8333, 0.2312], ["H", 1.0, 0.3333, 0.2312], ["O", 0.0857, 0.9528, 0.8706], ["Zn", 0.4822, 0.332, 0.9486], ["O", 0.4472, 0.6081, 0.6215], ["O", 0.1318, 0.1232, 0.6617], ["O", 0.6668, 0.1642, 0.6257], ["Zn", 0.387, 0.9647, 0.82], ["O", 0.2632, 0.2831, 0.6187], ["Zn", 0.4952, 0.8265, 0.5844], ["Zn", 0.1952, 0.6751, 0.941], ["Zn", 0.3119, 0.1667, 0.6406], ["O", 0.5416, 0.6892, 0.9244], ["N", 0.2597, 0.8106, 0.9089], ["Zn", 0.8926, 0.0086, 0.7138], ["Zn", 0.7628, 0.2577, 0.7338], ["Zn", 0.1714, 0.3658, 0.8369], ["Zn", 0.0991, 0.8624, 0.8407], ["Zn", 0.3231, 0.7597, 0.7669], ["O", 0.0518, 0.1925, 0.7129], ["Zn", 0.7401, 0.4951, 0.719], ["Ga", 0.3418, 0.0091, 0.6954], ["Zn", 0.6732, 0.6648, 0.5889], ["Ga", 0.5593, 0.9415, 0.7293], ["Zn", 0.1225, 0.2691, 0.6422], ["Zn", 0.6379, 0.813, 0.6279], ["Zn", 0.6694, 0.6746, 0.9478], ["O", 0.7166, 0.4694, 0.6823], ["O", 0.3122, 0.3065, 0.9267], ["Zn", 0.3238, 0.5056, 0.6706], ["Zn", 0.839, 0.0387, 0.7614], ["O", 0.2868, 0.0982, 0.7645], ["Zn", 0.0047, 0.3098, 0.695], ["Ga", 0.2208, 0.4598, 0.775], ["O", 0.433, 0.1536, 0.6707], ["O", 0.251, 0.8032, 0.7969], ["Zn", 0.2185, 0.0769, 0.7985], ["O", 0.2313, 0.5163, 0.9165], ["O", 0.8396, 0.6687, 0.574], ["O", 0.5027, 0.501, 0.5741], ["O", 0.3856, 0.2817, 0.7142], ["O", 0.8635, 0.4744, 0.6403], ["O", 0.1383, 0.4273, 0.6673], ["Zn", 0.8425, 0.8415, 0.7966], ["Zn", 0.4525, 0.8219, 0.6752], ["O", 0.2965, 0.8507, 0.6771], ["Zn", 0.6041, 0.8934, 0.7956], ["O", 0.3312, 0.1652, 0.9675], ["Zn", 0.839, 0.0016, 0.5885], ["Zn", 0.1872, 0.6441, 0.8222], ["Ga", 0.6501, 0.1542, 0.9494], ["O", 0.9385, 0.2755, 0.8248], ["O", 0.1943, 0.5833, 0.7535], ["N", 0.0077, 0.01, 0.5766], ["Zn", 0.0249, 0.5576, 0.7374], ["N", 0.6663, 0.8296, 0.5789], ["O", 0.3282, 0.6602, 0.5739], ["Zn", 0.5691, 0.8795, 0.8611], ["O", 0.1262, 0.7076, 0.8488], ["O", 0.3107, 0.0008, 0.6261], ["O", 0.9198, 0.402, 0.7141], ["O", 0.8193, 0.1778, 0.9653], ["Zn", 0.6949, 0.3518, 0.6222], ["Zn", 0.0484, 0.4862, 0.6392], ["Zn", 0.8528, 0.0288, 0.9525], ["N", 0.6324, 0.0375, 0.9212], ["O", 0.2004, 0.2995, 0.8675], ["N", 0.6534, 0.3222, 0.9589], ["Zn", 0.5081, 0.3535, 0.6823], ["Zn", 0.1214, 0.0115, 0.7453], ["O", 0.9444, 0.5385, 0.7808], ["Zn", 0.1719, 0.3248, 0.9028], ["Zn", 0.0078, 0.8521, 0.9512], ["O", 0.5284, 0.3616, 0.628], ["O", 0.0407, 0.2999, 0.7752], ["Zn", 0.4498, 0.9384, 0.9102], ["O", 0.1702, 0.6648, 0.627], ["N", 0.4102, 0.7021, 0.8644], ["O", 0.8362, 0.8558, 0.6897], ["O", 0.5366, 0.8093, 0.7055], ["N", 0.6563, 0.3403, 0.7461], ["Zn", 0.8027, 0.3635, 0.6756], ["O", 0.5149, 0.8692, 0.7624], ["Zn", 0.6686, 0.1607, 0.5859], ["Zn", 0.8147, 0.7413, 0.7445], ["O", 0.7155, 0.6715, 0.629], ["Ga", 0.1797, 0.163, 0.9478], ["O", 0.5382, 0.894, 0.6438], ["Zn", 0.8011, 0.105, 0.8997], ["O", 0.3364, 0.1687, 0.5738], ["O", 0.6867, 0.8561, 0.9656], ["O", 0.3468, 0.6798, 0.9632], ["O", 0.1775, 0.3506, 0.5737], ["O", 0.0068, 0.5014, 0.9605], ["Zn", 0.1672, 0.1738, 0.5889], ["Zn", 0.4106, 0.6261, 0.8975], ["Zn", 0.2506, 0.7242, 0.8761], ["Zn", 0.4551, 0.4517, 0.7324], ["Zn", 0.1825, 0.8197, 0.6454], ["N", 0.4994, 0.5319, 0.6742], ["Zn", 0.9962, 0.8059, 0.698], ["Zn", 0.8373, 0.6285, 0.6506], ["Zn", 0.5525, 0.5962, 0.7822], ["Zn", 0.1681, 0.9148, 0.8978], ["Zn", 0.4163, 0.6331, 0.8309], ["O", 0.6411, 0.6081, 0.727], ["Zn", 0.8421, 0.4997, 0.5818], ["O", 0.1735, 0.0027, 0.9292], ["O", 0.5018, 0.5036, 0.9649], ["O", 0.1617, 0.8125, 0.9653], ["Zn", 0.9464, 0.9485, 0.657], ["O", 0.0106, 0.5002, 0.5741], ["O", 0.1721, 0.9822, 0.7089], ["Zn", 0.527, 0.832, 0.9459], ["O", 0.1651, 0.333, 0.965], ["O", 0.7473, 0.6475, 0.7802], ["Zn", 0.9714, 0.4057, 0.7982], ["O", 0.4866, 0.002, 0.9653], ["O", 0.7488, 0.0776, 0.7331], ["Zn", 0.6359, 0.7038, 0.6948], ["N", 0.1673, 0.826, 0.5747], ["N", 0.236, 0.5118, 0.8113], ["Ga", 0.9927, 0.1698, 0.8023], ["O", 0.4906, 0.995, 0.5747], ["Zn", 0.4855, 0.038, 0.6417], ["Zn", 0.4562, 0.1939, 0.7436], ["O", 0.9346, 0.6667, 0.7264], ["N", 0.9264, 0.9374, 0.748], ["O", 0.4616, 0.0356, 0.7226], ["Zn", 0.3396, 0.5018, 0.5921], ["Zn", 0.3379, 0.4981, 0.9464], ["O", 0.7441, 0.0315, 0.8663], ["O", 0.5567, 0.9731, 0.8253], ["O", 0.974, 0.2102, 0.9179], ["Zn", 0.3108, 0.9891, 0.9517], ["O", 0.5749, 0.7162, 0.8096], ["Zn", 0.3186, 0.9932, 0.5887], ["O", 0.0239, 0.8684, 0.806], ["Zn", 0.0473, 0.7299, 0.7904], ["Ga", 0.8129, 0.1462, 0.6397], ["O", 0.1465, 0.1839, 0.8173], ["O", 0.3869, 0.4725, 0.7648], ["O", 0.2859, 0.0464, 0.8309], ["Zn", 0.0143, 0.8472, 0.5828], ["N", 0.8166, 0.0061, 0.799], ["N", 0.8318, 0.1614, 0.5749], ["Zn", 0.4916, 0.3329, 0.5893], ["Zn", 0.7676, 0.0963, 0.8319], ["Ga", 0.5338, 0.5261, 0.6383], ["N", 0.6642, 0.3346, 0.5786], ["O", 0.8312, 0.9908, 0.6324], ["Zn", 0.0075, 0.3355, 0.9468], ["Zn", 0.1863, 0.1315, 0.8549], ["N", 0.012, 0.0238, 0.9639], ["N", 0.8372, 0.6767, 0.9595], ["O", 0.9807, 0.2947, 0.6249], ["Zn", 0.7502, 0.479, 0.7712], ["O", 0.8289, 0.2091, 0.6729], ["Zn", 0.1714, 0.6735, 0.5906], ["Zn", 0.9959, 0.3209, 0.5869], ["O", 0.0052, 0.7996, 0.6598], ["Zn", 0.1959, 0.171, 0.6977], ["Zn", 0.826, 0.5006, 0.9533]]}, "structure_after_r2scan": {"lattice_angstrom": [[9.567, 5.524, 0.0], [-9.567, 5.524, 0.0], [0.0, 0.0, 52.119]], "sites_fractional": [["Ga", 0.0045, 0.4987, 0.5374], ["Ga", 0.1677, 0.8301, 0.5386], ["Ga", 0.0012, 0.0012, 0.5393], ["Ga", 0.1686, 0.3339, 0.5373], ["Ga", 0.3329, 0.6638, 0.5383], ["Ga", 0.3336, 0.1652, 0.5374], ["Ga", 0.5004, 0.4989, 0.5382], ["Ga", 0.6683, 0.8336, 0.5412], ["Ga", 0.4983, 0.9977, 0.5383], ["Ga", 0.6649, 0.3303, 0.5405], ["Ga", 0.8354, 0.667, 0.5369], ["Ga", 0.8327, 0.1634, 0.5388], ["N", 0.1687, 0.6646, 0.5255], ["N", 0.3336, 0.9985, 0.5258], ["N", 0.1678, 0.1668, 0.5258], ["N", 0.3358, 0.5002, 0.5258], ["N", 0.5012, 0.8317, 0.527], ["N", 0.5019, 0.3333, 0.5263], ["N", 0.6672, 0.6671, 0.5267], ["N", 0.8321, 0.9961, 0.5262], ["N", 0.6647, 0.1655, 0.5264], ["N", 0.8339, 0.4972, 0.5267], ["N", 0.0015, 0.8336, 0.5258], ["N", 0.0006, 0.3314, 0.5256], ["Ga", 0.1671, 0.6667, 0.4884], ["Ga", 0.3335, 0.9997, 0.4885], ["Ga", 0.1664, 0.1663, 0.4885], ["Ga", 0.3337, 0.5002, 0.4884], ["Ga", 0.5009, 0.8334, 0.4891], ["Ga", 0.5008, 0.3334, 0.4888], ["Ga", 0.6666, 0.6676, 0.4889], ["Ga", 0.8329, 0.999, 0.489], ["Ga", 0.6665, 0.1668, 0.489], ["Ga", 0.833, 0.499, 0.4888], ["Ga", 0.0006, 0.8341, 0.4886], ["Ga", 0.9998, 0.3327, 0.4884], ["N", 0.0, 0.5, 0.4762], ["N", 0.1667, 0.8333, 0.4762], ["N", 0.0, 0.0, 0.4762], ["N", 0.1667, 0.3333, 0.4762], ["N", 0.3333, 0.6667, 0.4762], ["N", 0.3333, 0.1667, 0.4762], ["N", 0.5, 0.5, 0.4762], ["N", 0.6667, 0.8333, 0.4762], ["N", 0.5, 0.0, 0.4762], ["N", 0.6667, 0.3333, 0.4762], ["N", 0.8333, 0.6667, 0.4762], ["N", 0.8333, 0.1667, 0.4762], ["Ga", 0.0, 0.5, 0.4387], ["Ga", 0.1667, 0.8333, 0.4387], ["Ga", 0.0, 0.0, 0.4387], ["Ga", 0.1667, 0.3333, 0.4387], ["Ga", 0.3333, 0.6667, 0.4387], ["Ga", 0.3333, 0.1667, 0.4387], ["Ga", 0.5, 0.5, 0.4387], ["Ga", 0.6667, 0.8333, 0.4387], ["Ga", 0.5, 0.0, 0.4387], ["Ga", 0.6667, 0.3333, 0.4387], ["Ga", 0.8333, 0.6667, 0.4387], ["Ga", 0.8333, 0.1667, 0.4387], ["N", 0.1667, 0.6667, 0.4264], ["N", 0.3333, 1.0, 0.4264], ["N", 0.1667, 0.1667, 0.4264], ["N", 0.3333, 0.5, 0.4264], ["N", 0.5, 0.8333, 0.4264], ["N", 0.5, 0.3333, 0.4264], ["N", 0.6667, 0.6667, 0.4264], ["N", 0.8333, 1.0, 0.4264], ["N", 0.6667, 0.1667, 0.4264], ["N", 0.8333, 0.5, 0.4264], ["N", 0.0, 0.8333, 0.4264], ["N", 1.0, 0.3333, 0.4264], ["Ga", 0.1667, 0.6667, 0.3888], ["Ga", 0.3333, 1.0, 0.3888], ["Ga", 0.1667, 0.1667, 0.3888], ["Ga", 0.3333, 0.5, 0.3888], ["Ga", 0.5, 0.8333, 0.3888], ["Ga", 0.5, 0.3333, 0.3888], ["Ga", 0.6667, 0.6667, 0.3888], ["Ga", 0.8333, 1.0, 0.3888], ["Ga", 0.6667, 0.1667, 0.3888], ["Ga", 0.8333, 0.5, 0.3888], ["Ga", 0.0, 0.8333, 0.3888], ["Ga", 1.0, 0.3333, 0.3888], ["N", 0.0, 0.5, 0.3766], ["N", 0.1667, 0.8333, 0.3766], ["N", 0.0, 0.0, 0.3766], ["N", 0.1667, 0.3333, 0.3766], ["N", 0.3333, 0.6667, 0.3766], ["N", 0.3333, 0.1667, 0.3766], ["N", 0.5, 0.5, 0.3766], ["N", 0.6667, 0.8333, 0.3766], ["N", 0.5, 0.0, 0.3766], ["N", 0.6667, 0.3333, 0.3766], ["N", 0.8333, 0.6667, 0.3766], ["N", 0.8333, 0.1667, 0.3766], ["Ga", 0.0, 0.5, 0.339], ["Ga", 0.1667, 0.8333, 0.339], ["Ga", 0.0, 0.0, 0.339], ["Ga", 0.1667, 0.3333, 0.339], ["Ga", 0.3333, 0.6667, 0.339], ["Ga", 0.3333, 0.1667, 0.339], ["Ga", 0.5, 0.5, 0.339], ["Ga", 0.6667, 0.8333, 0.339], ["Ga", 0.5, 0.0, 0.339], ["Ga", 0.6667, 0.3333, 0.339], ["Ga", 0.8333, 0.6667, 0.339], ["Ga", 0.8333, 0.1667, 0.339], ["N", 0.1667, 0.6667, 0.3267], ["N", 0.3333, 1.0, 0.3267], ["N", 0.1667, 0.1667, 0.3267], ["N", 0.3333, 0.5, 0.3267], ["N", 0.5, 0.8333, 0.3267], ["N", 0.5, 0.3333, 0.3267], ["N", 0.6667, 0.6667, 0.3267], ["N", 0.8333, 1.0, 0.3267], ["N", 0.6667, 0.1667, 0.3267], ["N", 0.8333, 0.5, 0.3267], ["N", 0.0, 0.8333, 0.3267], ["N", 1.0, 0.3333, 0.3267], ["H", 0.3333, 1.0, 0.3072], ["H", 0.1667, 0.1667, 0.3072], ["H", 0.3333, 0.5, 0.3072], ["H", 0.5, 0.8333, 0.3072], ["H", 0.6667, 0.6667, 0.3072], ["H", 0.6667, 0.1667, 0.3072], ["H", 0.8333, 0.5, 0.3072], ["H", 0.0, 0.8333, 0.3072], ["H", 1.0, 0.3333, 0.3072], ["Ga", 0.0023, 0.5015, 0.9979], ["Ga", 0.1627, 0.8281, 0.0004], ["Ga", 0.0026, 0.0067, 0.9996], ["Ga", 0.1668, 0.334, 0.0005], ["Ga", 0.3337, 0.6682, 0.9993], ["Ga", 0.3319, 0.1669, 0.0026], ["Ga", 0.4998, 0.5019, 0.0005], ["Ga", 0.6689, 0.8372, 0.0014], ["Ga", 0.4952, 0.9982, 0.0011], ["Ga", 0.6614, 0.3313, 0.9974], ["Ga", 0.8329, 0.6719, 0.9969], ["Ga", 0.831, 0.1696, 0.0015], ["N", 0.1657, 0.6635, 0.0121], ["N", 0.3291, 0.9968, 0.0129], ["N", 0.1672, 0.1699, 0.0135], ["N", 0.3332, 0.5022, 0.0122], ["N", 0.4993, 0.8339, 0.0124], ["N", 0.5014, 0.3353, 0.0125], ["N", 0.6679, 0.6687, 0.0121], ["N", 0.8346, 0.0047, 0.013], ["N", 0.6624, 0.1676, 0.0122], ["N", 0.8326, 0.5007, 0.0098], ["N", 0.9983, 0.8348, 0.0117], ["N", 0.9995, 0.3361, 0.012], ["Ga", 0.1663, 0.6657, 0.0496], ["Ga", 0.3324, 0.999, 0.0502], ["Ga", 0.1661, 0.1669, 0.0503], ["Ga", 0.3334, 0.5005, 0.0496], ["Ga", 0.4996, 0.833, 0.0499], ["Ga", 0.5013, 0.3342, 0.0498], ["Ga", 0.6677, 0.6668, 0.0495], ["Ga", 0.834, 0.0007, 0.0501], ["Ga", 0.6659, 0.1674, 0.0497], ["Ga", 0.8333, 0.5004, 0.0484], ["Ga", 0.9991, 0.8331, 0.0492], ["Ga", 0.0004, 0.3346, 0.0496], ["N", 0.0, 0.5, 0.0621], ["N", 0.1667, 0.8333, 0.0621], ["N", 0.0, 0.0, 0.0621], ["N", 0.1667, 0.3333, 0.0621], ["N", 0.3333, 0.6667, 0.0621], ["N", 0.3333, 0.1667, 0.0621], ["N", 0.5, 0.5, 0.0621], ["N", 0.6667, 0.8333, 0.0621], ["N", 0.5, 0.0, 0.0621], ["N", 0.6667, 0.3333, 0.0621], ["N", 0.8333, 0.6667, 0.0621], ["N", 0.8333, 0.1667, 0.0621], ["Ga", 0.0, 0.5, 0.0997], ["Ga", 0.1667, 0.8333, 0.0997], ["Ga", 0.0, 0.0, 0.0997], ["Ga", 0.1667, 0.3333, 0.0997], ["Ga", 0.3333, 0.6667, 0.0997], ["Ga", 0.3333, 0.1667, 0.0997], ["Ga", 0.5, 0.5, 0.0997], ["Ga", 0.6667, 0.8333, 0.0997], ["Ga", 0.5, 0.0, 0.0997], ["Ga", 0.6667, 0.3333, 0.0997], ["Ga", 0.8333, 0.6667, 0.0997], ["Ga", 0.8333, 0.1667, 0.0997], ["N", 0.1667, 0.6667, 0.1119], ["N", 0.3333, 1.0, 0.1119], ["N", 0.1667, 0.1667, 0.1119], ["N", 0.3333, 0.5, 0.1119], ["N", 0.5, 0.8333, 0.1119], ["N", 0.5, 0.3333, 0.1119], ["N", 0.6667, 0.6667, 0.1119], ["N", 0.8333, 1.0, 0.1119], ["N", 0.6667, 0.1667, 0.1119], ["N", 0.8333, 0.5, 0.1119], ["N", 0.0, 0.8333, 0.1119], ["N", 1.0, 0.3333, 0.1119], ["Ga", 0.1667, 0.6667, 0.1495], ["Ga", 0.3333, 1.0, 0.1495], ["Ga", 0.1667, 0.1667, 0.1495], ["Ga", 0.3333, 0.5, 0.1495], ["Ga", 0.5, 0.8333, 0.1495], ["Ga", 0.5, 0.3333, 0.1495], ["Ga", 0.6667, 0.6667, 0.1495], ["Ga", 0.8333, 1.0, 0.1495], ["Ga", 0.6667, 0.1667, 0.1495], ["Ga", 0.8333, 0.5, 0.1495], ["Ga", 0.0, 0.8333, 0.1495], ["Ga", 1.0, 0.3333, 0.1495], ["N", 0.0, 0.5, 0.1618], ["N", 0.1667, 0.8333, 0.1618], ["N", 0.0, 0.0, 0.1618], ["N", 0.1667, 0.3333, 0.1618], ["N", 0.3333, 0.6667, 0.1618], ["N", 0.3333, 0.1667, 0.1618], ["N", 0.5, 0.5, 0.1618], ["N", 0.6667, 0.8333, 0.1618], ["N", 0.5, 0.0, 0.1618], ["N", 0.6667, 0.3333, 0.1618], ["N", 0.8333, 0.6667, 0.1618], ["N", 0.8333, 0.1667, 0.1618], ["Ga", 0.0, 0.5, 0.1993], ["Ga", 0.1667, 0.8333, 0.1993], ["Ga", 0.0, 0.0, 0.1993], ["Ga", 0.1667, 0.3333, 0.1993], ["Ga", 0.3333, 0.6667, 0.1993], ["Ga", 0.3333, 0.1667, 0.1993], ["Ga", 0.5, 0.5, 0.1993], ["Ga", 0.6667, 0.8333, 0.1993], ["Ga", 0.5, 0.0, 0.1993], ["Ga", 0.6667, 0.3333, 0.1993], ["Ga", 0.8333, 0.6667, 0.1993], ["Ga", 0.8333, 0.1667, 0.1993], ["N", 0.1667, 0.6667, 0.2116], ["N", 0.3333, 1.0, 0.2116], ["N", 0.1667, 0.1667, 0.2116], ["N", 0.3333, 0.5, 0.2116], ["N", 0.5, 0.8333, 0.2116], ["N", 0.5, 0.3333, 0.2116], ["N", 0.6667, 0.6667, 0.2116], ["N", 0.8333, 1.0, 0.2116], ["N", 0.6667, 0.1667, 0.2116], ["N", 0.8333, 0.5, 0.2116], ["N", 0.0, 0.8333, 0.2116], ["N", 1.0, 0.3333, 0.2116], ["H", 0.3333, 1.0, 0.2312], ["H", 0.1667, 0.1667, 0.2312], ["H", 0.3333, 0.5, 0.2312], ["H", 0.5, 0.8333, 0.2312], ["H", 0.6667, 0.6667, 0.2312], ["H", 0.6667, 0.1667, 0.2312], ["H", 0.8333, 0.5, 0.2312], ["H", 0.0, 0.8333, 0.2312], ["H", 1.0, 0.3333, 0.2312], ["O", 0.1043, 0.9738, 0.8699], ["Zn", 0.4813, 0.3306, 0.9486], ["O", 0.4091, 0.5688, 0.6249], ["O", 0.1429, 0.1356, 0.6629], ["O", 0.6705, 0.1592, 0.6265], ["Zn", 0.4048, 0.984, 0.8188], ["O", 0.2617, 0.2707, 0.6178], ["Zn", 0.4932, 0.8222, 0.5875], ["Zn", 0.1957, 0.6726, 0.9404], ["Zn", 0.3233, 0.1735, 0.6411], ["O", 0.5393, 0.6906, 0.9242], ["N", 0.2679, 0.8189, 0.9089], ["Zn", 0.9021, 0.0193, 0.7141], ["Zn", 0.7762, 0.2738, 0.7333], ["Zn", 0.1864, 0.3833, 0.8373], ["Zn", 0.1138, 0.8841, 0.8396], ["Zn", 0.3417, 0.7714, 0.7663], ["O", 0.0633, 0.2023, 0.7137], ["Zn", 0.7494, 0.5095, 0.719], ["Ga", 0.3632, 0.0309, 0.6945], ["Zn", 0.674, 0.6622, 0.5878], ["Ga", 0.5798, 0.9616, 0.7287], ["Zn", 0.1365, 0.2806, 0.642], ["Zn", 0.6742, 0.8317, 0.628], ["Zn", 0.6659, 0.6732, 0.9476], ["O", 0.7274, 0.4836, 0.6823], ["O", 0.3128, 0.3079, 0.9267], ["Zn", 0.3388, 0.5407, 0.662], ["Zn", 0.8872, 0.0935, 0.7602], ["O", 0.3042, 0.1131, 0.7643], ["Zn", 0.0209, 0.3207, 0.6945], ["Ga", 0.2286, 0.4697, 0.7742], ["O", 0.4389, 0.1799, 0.6714], ["O", 0.2701, 0.8202, 0.7959], ["Zn", 0.2362, 0.0958, 0.7981], ["O", 0.2318, 0.5223, 0.9168], ["O", 0.8387, 0.6632, 0.5737], ["O", 0.5005, 0.4989, 0.5743], ["O", 0.3962, 0.2974, 0.7154], ["O", 0.8662, 0.4788, 0.64], ["O", 0.1469, 0.4359, 0.6662], ["Zn", 0.8808, 0.8781, 0.7896], ["Zn", 0.4758, 0.8302, 0.6734], ["O", 0.3368, 0.8868, 0.673], ["Zn", 0.627, 0.914, 0.7944], ["O", 0.3296, 0.1627, 0.9673], ["Zn", 0.8397, 0.0026, 0.5869], ["Zn", 0.2024, 0.6661, 0.8217], ["Ga", 0.6518, 0.1546, 0.9494], ["O", 0.9494, 0.29, 0.8259], ["O", 0.2055, 0.5962, 0.7529], ["N", 0.0053, 0.0034, 0.5759], ["Zn", 0.0371, 0.5703, 0.7367], ["N", 0.6649, 0.8275, 0.5795], ["O", 0.3302, 0.6557, 0.5745], ["Zn", 0.5769, 0.8872, 0.8602], ["O", 0.1352, 0.7255, 0.8482], ["O", 0.3185, 0.0067, 0.6255], ["O", 0.9347, 0.4156, 0.7131], ["O", 0.8198, 0.1764, 0.9653], ["Zn", 0.6947, 0.3464, 0.6236], ["Zn", 0.0516, 0.4914, 0.6393], ["Zn", 0.8457, 0.022, 0.9527], ["N", 0.6415, 0.0449, 0.9208], ["O", 0.2234, 0.3204, 0.8674], ["N", 0.6518, 0.3207, 0.959], ["Zn", 0.5145, 0.374, 0.6831], ["Zn", 0.1399, 0.0248, 0.7445], ["O", 0.9592, 0.5539, 0.7814], ["Zn", 0.1761, 0.3318, 0.9024], ["Zn", 0.007, 0.8512, 0.9509], ["O", 0.5354, 0.3681, 0.6274], ["O", 0.0488, 0.3052, 0.7749], ["Zn", 0.4592, 0.9429, 0.9101], ["O", 0.1754, 0.6706, 0.6272], ["N", 0.4144, 0.7114, 0.8638], ["O", 0.8511, 0.8666, 0.6906], ["O", 0.5611, 0.8336, 0.7042], ["N", 0.6727, 0.3578, 0.7462], ["Zn", 0.8149, 0.3764, 0.6766], ["O", 0.532, 0.8856, 0.7612], ["Zn", 0.6677, 0.1589, 0.5861], ["Zn", 0.8286, 0.7588, 0.7427], ["O", 0.7181, 0.6773, 0.6279], ["Ga", 0.1787, 0.162, 0.9475], ["O", 0.5301, 0.8664, 0.6384], ["Zn", 0.8084, 0.1094, 0.8996], ["O", 0.3365, 0.1662, 0.5732], ["O", 0.6816, 0.8522, 0.9659], ["O", 0.3432, 0.6753, 0.9636], ["O", 0.175, 0.343, 0.5731], ["O", 0.0051, 0.4993, 0.9606], ["Zn", 0.1643, 0.1652, 0.5886], ["Zn", 0.4096, 0.6325, 0.8972], ["Zn", 0.2574, 0.7378, 0.8754], ["Zn", 0.4632, 0.4706, 0.7319], ["Zn", 0.1891, 0.8274, 0.6449], ["N", 0.5085, 0.5502, 0.6739], ["Zn", 0.0119, 0.8182, 0.6978], ["Zn", 0.8401, 0.6323, 0.6517], ["Zn", 0.57, 0.6164, 0.7804], ["Zn", 0.1794, 0.9262, 0.8972], ["Zn", 0.4197, 0.6448, 0.83], ["O", 0.6518, 0.6232, 0.7268], ["Zn", 0.8411, 0.4946, 0.5826], ["O", 0.1725, 0.0026, 0.929], ["O", 0.5002, 0.5022, 0.965], ["O", 0.1604, 0.8107, 0.965], ["Zn", 0.9643, 0.9623, 0.6583], ["O", 0.0108, 0.4991, 0.5741], ["O", 0.1889, 0.9908, 0.7086], ["Zn", 0.52, 0.8277, 0.947], ["O", 0.1654, 0.3316, 0.965], ["O", 0.7635, 0.6682, 0.7789], ["Zn", 0.9938, 0.4275, 0.7998], ["O", 0.4871, 0.9983, 0.9649], ["O", 0.7698, 0.0971, 0.7323], ["Zn", 0.6475, 0.715, 0.6939], ["N", 0.1678, 0.8232, 0.5746], ["N", 0.2316, 0.5199, 0.8105], ["Ga", 0.005, 0.185, 0.8044], ["O", 0.4911, 0.9906, 0.5751], ["Zn", 0.4851, 0.0173, 0.6385], ["Zn", 0.4729, 0.212, 0.7436], ["O", 0.9476, 0.6799, 0.7262], ["N", 0.9444, 0.9545, 0.7497], ["O", 0.4839, 0.0574, 0.7216], ["Zn", 0.3327, 0.4903, 0.5922], ["Zn", 0.3368, 0.4964, 0.9463], ["O", 0.7531, 0.0362, 0.866], ["O", 0.5726, 0.9897, 0.8246], ["O", 0.9821, 0.2193, 0.9168], ["Zn", 0.31, 0.9861, 0.9512], ["O", 0.5668, 0.7266, 0.8071], ["Zn", 0.319, 0.9925, 0.5881], ["O", 0.0491, 0.8909, 0.8043], ["Zn", 0.0656, 0.7465, 0.7895], ["Ga", 0.8281, 0.1598, 0.64], ["O", 0.1636, 0.2018, 0.8176], ["O", 0.3973, 0.4885, 0.7646], ["O", 0.3072, 0.0683, 0.8306], ["Zn", 0.013, 0.8416, 0.5831], ["N", 0.8334, 0.0259, 0.7975], ["N", 0.8316, 0.162, 0.5746], ["Zn", 0.49, 0.3296, 0.5895], ["Zn", 0.7775, 0.1107, 0.8322], ["Ga", 0.541, 0.5304, 0.6383], ["N", 0.6625, 0.3316, 0.5785], ["O", 0.85, 0.0054, 0.6343], ["Zn", 0.0067, 0.3329, 0.947], ["Zn", 0.2101, 0.1527, 0.8543], ["N", 0.0098, 0.0235, 0.9635], ["N", 0.8345, 0.676, 0.9592], ["O", 0.9905, 0.3029, 0.6242], ["Zn", 0.767, 0.499, 0.7711], ["O", 0.8405, 0.2211, 0.6731], ["Zn", 0.1735, 0.6715, 0.5907], ["Zn", 0.9974, 0.3201, 0.5865], ["O", 0.0124, 0.8045, 0.6596], ["Zn", 0.2113, 0.1851, 0.6982], ["Zn", 0.8247, 0.4999, 0.9537]]}, "definitions": "The barrier for holes is the channel's valence edge less the insulator's, and that for electrons is the insulator's conduction edge less the channel's. By our own rule, the glass's valence edge passes over one filled level for every 20 anions, which in oxides usually puts it 0.2 to 0.7 eV under the highest, and with nitrogen can put it further. Its conduction edge passes over up to as many empty levels that are spread over fewer than ten atoms.", "run_times": ["r²SCAN and HSE06 on the channel's crystal (4 atoms): 11 s on 16 vCPUs (Intel Xeon).", "melt, quench and vibrations of the glass with PET-MAD, 6 runs (137 atoms): 2,970 to 6,340 s each on 4 vCPUs (AMD EPYC).", "r²SCAN relaxation of the glass in the DFT code, 6 runs (137 atoms): 300 to 869 s each on 16 vCPUs (Intel Xeon).", "levels of the glass in the DFT code, once with HSE06 and twice with dielectric-dependent PBE0, 6 runs (137 atoms): 834 to 1,335 s each on 16 vCPUs (Intel Xeon).", "melt and quench of the insulator on the channel with PET-MAD, 10 runs (329 atoms): 1,541 to 2,357 s each on 16 vCPUs (AMD EPYC).", "r²SCAN relaxation of the stack in the DFT code, 10 runs (419 atoms): 474 to 959 s each on 16 vCPUs (Intel Xeon)."]}